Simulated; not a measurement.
{"series": "recombinative desorption, as the crystal changes (reaction: Cl* + H* → HCl(g); face: (001)-2×1; cover of the other sites: none; site: the two atoms of one dimer)", "what_changes": "the crystal", "about": "These values are gathered from the members' own records, and the series may have further members that aren't given here. A pair of members is compared in the methods that have both. The methods disagree on it if two put it in opposite orders, each by more than any stated margin, and it's otherwise too close to tell if one is within that margin. Signs are counted likewise. A percentage is null where the mean size is within the margin. Agreement between methods doesn't show that they're right.", "quantities": [{"quantity": "the barrier from the lowest earlier minimum on the surface to the saddle, in eV", "methods_and_checks": ["Plane-wave PAW DFT on slabs in the DFT code, with no zero-point terms. A learned potential proposed the structures, r²SCAN+rVV10 converged them, and any other method is a single point on those. This sort of step missed our check against measurements. Against 6 measured barriers to the desorption of H₂ from Si, Ge and diamond, and of HCl and HBr from Ge, with zero-point terms added and the lowest of our mechanisms for each, r²SCAN+rVV10 was off by 0.33 eV on average (15% of their mean size), and too high in 4. On the same structures the error was 0.34 eV (15%) in HSE06-D3(BJ), 0.43 eV (19%) in rev-vdW-DF2, 0.49 eV (21%) in RPBE. Of 8 differences over 0.3 eV between those cases, r²SCAN+rVV10 had the right sign in 8, and was off by 0.63 eV (39%) on average. Most of the references rest on desorption peaks with an assumed prefactor, and are uncertain by about 15%. The largest misses, on diamond, are each for one mechanism. RPBE has no dispersion term, so can put a state that dispersion binds, as it does a large adsorbed molecule, far too high. The methods' agreement is therefore also counted without it."], "members": [{"member": "Ge, at the two atoms of one dimer (Ge–Cl and Ge–H)", "r²SCAN+rVV10": 1.64, "HSE06-D3(BJ)": 1.63, "rev-vdW-DF2": 1.39, "RPBE": 1.41}, {"member": "Si, at the two atoms of one dimer (Si–Cl and Si–H)", "note": "The path rises with no saddle."}, {"member": "Si₀.₂₅Ge₀.₇₅, at the two atoms of one dimer (Si–Cl and Si–H)", "note": "The path rises with no saddle."}, {"member": "Si₀.₅Ge₀.₅, at the two atoms of one dimer (Si–Cl and Si–H)", "note": "Its own record lists a doubt. Its saddle is very loose, or another motion's.", "r²SCAN+rVV10": 2.85, "HSE06-D3(BJ)": 2.76, "rev-vdW-DF2": 2.55, "RPBE": 2.49}, {"member": "Si₀.₇₅Ge₀.₂₅, at the two atoms of one dimer (Si–Cl and Si–H)", "note": "Its own record lists a doubt. Its saddle is very loose, or another motion's.", "r²SCAN+rVV10": 2.56, "HSE06-D3(BJ)": 2.46, "rev-vdW-DF2": 2.31, "RPBE": 2.3}], "agreement": {"margin": 0.03, "all methods but RPBE": {"on_each_member's_sign": {"agree": 3, "disagree": 0}, "on_each_pair's_order": {"agree": 3, "disagree": 0}}, "all methods": {"on_each_member's_sign": {"agree": 3, "disagree": 0}, "on_each_pair's_order": {"agree": 3, "disagree": 0}}, "HSE06-D3(BJ) against r²SCAN+rVV10": {"on_each_member's_sign": {"agree": 3, "disagree": 0}, "on_each_pair's_order": {"agree": 3, "disagree": 0}, "mean_difference": -0.0667, "mean_absolute_difference_as_percent_of_the_mean_size": 2.8, "mean_absolute_difference_in_changes_between_members_as_percent_of_their_mean_size": 7.4}, "rev-vdW-DF2 against r²SCAN+rVV10": {"on_each_member's_sign": {"agree": 3, "disagree": 0}, "on_each_pair's_order": {"agree": 3, "disagree": 0}, "mean_difference": -0.267, "mean_absolute_difference_as_percent_of_the_mean_size": 11.3, "mean_absolute_difference_in_changes_between_members_as_percent_of_their_mean_size": 4.1}, "RPBE against r²SCAN+rVV10": {"on_each_member's_sign": {"agree": 3, "disagree": 0}, "on_each_pair's_order": {"agree": 3, "disagree": 0}, "mean_difference": -0.283, "mean_absolute_difference_as_percent_of_the_mean_size": 12.1, "mean_absolute_difference_in_changes_between_members_as_percent_of_their_mean_size": 10.7}}}, {"quantity": "the largest rise on the whole way from the reactants to the products, any desorption included, in eV", "methods_and_checks": ["Plane-wave PAW DFT on slabs in the DFT code, with no zero-point terms. A learned potential proposed the structures, r²SCAN+rVV10 converged them, and any other method is a single point on those. This sort of step missed our check against measurements. Against 6 measured barriers to the desorption of H₂ from Si, Ge and diamond, and of HCl and HBr from Ge, with zero-point terms added and the lowest of our mechanisms for each, r²SCAN+rVV10 was off by 0.33 eV on average (15% of their mean size), and too high in 4. On the same structures the error was 0.34 eV (15%) in HSE06-D3(BJ), 0.43 eV (19%) in rev-vdW-DF2, 0.49 eV (21%) in RPBE. Of 8 differences over 0.3 eV between those cases, r²SCAN+rVV10 had the right sign in 8, and was off by 0.63 eV (39%) on average. Most of the references rest on desorption peaks with an assumed prefactor, and are uncertain by about 15%. The largest misses, on diamond, are each for one mechanism. RPBE has no dispersion term, so can put a state that dispersion binds, as it does a large adsorbed molecule, far too high. The methods' agreement is therefore also counted without it."], "members": [{"member": "Ge, at the two atoms of one dimer (Ge–Cl and Ge–H)", "r²SCAN+rVV10": 1.95, "HSE06-D3(BJ)": 1.9, "rev-vdW-DF2": 1.59, "RPBE": 1.41}, {"member": "Si, at the two atoms of one dimer (Si–Cl and Si–H)", "note": "No saddle was found.", "r²SCAN+rVV10": 2.92, "HSE06-D3(BJ)": 2.85, "rev-vdW-DF2": 2.66, "RPBE": 2.31}, {"member": "Si₀.₂₅Ge₀.₇₅, at the two atoms of one dimer (Si–Cl and Si–H)", "note": "No saddle was found. Its own record lists a doubt.", "r²SCAN+rVV10": 2.88, "HSE06-D3(BJ)": 2.79, "rev-vdW-DF2": 2.56, "RPBE": 2.24}, {"member": "Si₀.₅Ge₀.₅, at the two atoms of one dimer (Si–Cl and Si–H)", "note": "Its own record lists a doubt.", "r²SCAN+rVV10": 2.86, "HSE06-D3(BJ)": 2.77, "rev-vdW-DF2": 2.55, "RPBE": 2.57}, {"member": "Si₀.₇₅Ge₀.₂₅, at the two atoms of one dimer (Si–Cl and Si–H)", "note": "Its own record lists a doubt.", "r²SCAN+rVV10": 2.88, "HSE06-D3(BJ)": 2.8, "rev-vdW-DF2": 2.6, "RPBE": 2.3}], "agreement": {"margin": 0.03, "all methods but RPBE": {"on_each_member's_sign": {"agree": 5, "disagree": 0}, "on_each_pair's_order": {"agree": 7, "disagree": 0, "too_close_to_tell": 3}}, "all methods": {"on_each_member's_sign": {"agree": 5, "disagree": 0}, "on_each_pair's_order": {"agree": 5, "disagree": 2, "too_close_to_tell": 3}}, "HSE06-D3(BJ) against r²SCAN+rVV10": {"on_each_member's_sign": {"agree": 5, "disagree": 0}, "on_each_pair's_order": {"agree": 7, "disagree": 0, "too_close_to_tell": 3}, "mean_difference": -0.076, "mean_absolute_difference_as_percent_of_the_mean_size": 2.8, "mean_absolute_difference_in_changes_between_members_as_percent_of_their_mean_size": 5.1}, "rev-vdW-DF2 against r²SCAN+rVV10": {"on_each_member's_sign": {"agree": 5, "disagree": 0}, "on_each_pair's_order": {"agree": 7, "disagree": 0, "too_close_to_tell": 3}, "mean_difference": -0.306, "mean_absolute_difference_as_percent_of_the_mean_size": 11.3, "mean_absolute_difference_in_changes_between_members_as_percent_of_their_mean_size": 12.2}, "RPBE against r²SCAN+rVV10": {"on_each_member's_sign": {"agree": 5, "disagree": 0}, "on_each_pair's_order": {"agree": 5, "disagree": 1, "too_close_to_tell": 4}, "mean_difference": -0.532, "mean_absolute_difference_as_percent_of_the_mean_size": 19.7, "mean_absolute_difference_in_changes_between_members_as_percent_of_their_mean_size": 39.3}}}, {"quantity": "the reaction energy, in eV", "methods_and_checks": ["Plane-wave PAW DFT on slabs in the DFT code, with no zero-point terms. A learned potential proposed the structures, r²SCAN+rVV10 converged them, and any other method is a single point on those. This sort of step missed our check against measurements. Against 6 measured barriers to the desorption of H₂ from Si, Ge and diamond, and of HCl and HBr from Ge, with zero-point terms added and the lowest of our mechanisms for each, r²SCAN+rVV10 was off by 0.33 eV on average (15% of their mean size), and too high in 4. On the same structures the error was 0.34 eV (15%) in HSE06-D3(BJ), 0.43 eV (19%) in rev-vdW-DF2, 0.49 eV (21%) in RPBE. Of 8 differences over 0.3 eV between those cases, r²SCAN+rVV10 had the right sign in 8, and was off by 0.63 eV (39%) on average. Most of the references rest on desorption peaks with an assumed prefactor, and are uncertain by about 15%. The largest misses, on diamond, are each for one mechanism. RPBE has no dispersion term, so can put a state that dispersion binds, as it does a large adsorbed molecule, far too high. The methods' agreement is therefore also counted without it."], "members": [{"member": "Ge, at the two atoms of one dimer (Ge–Cl and Ge–H)", "r²SCAN+rVV10": 1.95, "HSE06-D3(BJ)": 1.9, "rev-vdW-DF2": 1.59, "RPBE": 1.29}, {"member": "Si, at the two atoms of one dimer (Si–Cl and Si–H)", "r²SCAN+rVV10": 2.92, "HSE06-D3(BJ)": 2.85, "rev-vdW-DF2": 2.66, "RPBE": 2.31}, {"member": "Si₀.₂₅Ge₀.₇₅, at the two atoms of one dimer (Si–Cl and Si–H)", "note": "Its own record lists a doubt.", "r²SCAN+rVV10": 2.88, "HSE06-D3(BJ)": 2.79, "rev-vdW-DF2": 2.56, "RPBE": 2.24}, {"member": "Si₀.₅Ge₀.₅, at the two atoms of one dimer (Si–Cl and Si–H)", "note": "Its own record lists a doubt.", "r²SCAN+rVV10": 2.86, "HSE06-D3(BJ)": 2.77, "rev-vdW-DF2": 2.55, "RPBE": 2.24}, {"member": "Si₀.₇₅Ge₀.₂₅, at the two atoms of one dimer (Si–Cl and Si–H)", "note": "Its own record lists a doubt.", "r²SCAN+rVV10": 2.88, "HSE06-D3(BJ)": 2.8, "rev-vdW-DF2": 2.6, "RPBE": 2.27}], "agreement": {"margin": 0.03, "all methods but RPBE": {"on_each_member's_sign": {"agree": 5, "disagree": 0}, "on_each_pair's_order": {"agree": 7, "disagree": 0, "too_close_to_tell": 3}}, "all methods": {"on_each_member's_sign": {"agree": 5, "disagree": 0}, "on_each_pair's_order": {"agree": 7, "disagree": 0, "too_close_to_tell": 3}}, "HSE06-D3(BJ) against r²SCAN+rVV10": {"on_each_member's_sign": {"agree": 5, "disagree": 0}, "on_each_pair's_order": {"agree": 7, "disagree": 0, "too_close_to_tell": 3}, "mean_difference": -0.076, "mean_absolute_difference_as_percent_of_the_mean_size": 2.8, "mean_absolute_difference_in_changes_between_members_as_percent_of_their_mean_size": 5.1}, "rev-vdW-DF2 against r²SCAN+rVV10": {"on_each_member's_sign": {"agree": 5, "disagree": 0}, "on_each_pair's_order": {"agree": 7, "disagree": 0, "too_close_to_tell": 3}, "mean_difference": -0.306, "mean_absolute_difference_as_percent_of_the_mean_size": 11.3, "mean_absolute_difference_in_changes_between_members_as_percent_of_their_mean_size": 12.2}, "RPBE against r²SCAN+rVV10": {"on_each_member's_sign": {"agree": 5, "disagree": 0}, "on_each_pair's_order": {"agree": 7, "disagree": 0, "too_close_to_tell": 3}, "mean_difference": -0.628, "mean_absolute_difference_as_percent_of_the_mean_size": 23.3, "mean_absolute_difference_in_changes_between_members_as_percent_of_their_mean_size": 6.6}}}]}